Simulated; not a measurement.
{"property": "adsorption energy beyond DFT", "adsorbate": "SiH4", "adsorbate_name": "silane", "adsorbate_formula": "H4Si", "surface": "bare anatase TiO₂(101)", "series": ["Adsorption of the hydrides of Si, P, S and Cl on bare anatase TiO₂(101), changing the element", "Adsorption of the chlorosilanes on bare anatase TiO₂(101), changing the number of Cl", "Adsorption of the methylsilanes on bare anatase TiO₂(101), changing the number of methyl groups", "Adsorption of the dimethylaminosilanes on bare anatase TiO₂(101), changing the number of amino groups", "Adsorption of SiHx on bare anatase TiO₂(101), changing the number of H", "Adsorption of the compounds SiX4 on bare anatase TiO₂(101), changing the ligands", "Adsorption of the compounds MH4 on bare anatase TiO₂(101), changing the central atom M", "Adsorption of SiH4 on bare oxides, changing the oxide", "Adsorption of SiH4 on bare TiO₂ and SrTiO₃, changing the form and face"], "definition": "The energy of the slab with one adsorbate, less those of the relaxed clean slab and the free adsorbate, so that a negative one means binding. It has no zero-point, thermal or spin–orbit term.", "slab": "The slab was cut from the bulk crystal, with 4 corrugated layers, of which the lowest is held. Its back is bare and relaxed. Its cell has 96 O and 48 Ti, and one adsorbate on one side, which is 0.86 per nm².", "structures": "A value beyond DFT is from single points on r²SCAN+rVV10's lattice and structures, and not at its own minimum. The structure with the adsorbate is the lowest found in which it stays whole, from poses that learned potentials proposed. Its H is near enough to the surface's Ti for a long or partial bond.", "methods": {"RPA": "Exact exchange and the RPA's correlation on PBEsol's orbitals, with PAW, cutoffs of 570 eV for the orbitals and 200 eV for the response, and the DFT code's own corrections for that cutoff and for the mesh. It takes the whole slab, without spin, in a cell 28 Å high, with the Γ point, and the free adsorbate in a box. rSE adds renormalised single excitations.", "the functionals": "Plane-wave PAW DFT, with a dipole correction and Gaussian smearing of 0.01 eV, extrapolated to none. r²SCAN+rVV10 relaxed the slabs at a cutoff of 570 eV with the Γ point. rev-vdW-DF2, RPBE-D3, HSE06-D3 and ωB97M-V are self-consistent single points on those structures, at 510 eV (570 for ωB97M-V). D3 is the dftd3 library's, with zero damping for RPBE and Becke–Johnson damping for HSE06. The free adsorbate is in a box, at Γ. The DFT code's cutoffs are the middle of a smooth edge, and its single points have its search for lower electronic states. The slab's runs have no spin, and that with the adsorbate was tested for a magnetic state."}, "known_errors": {"beyond DFT": "This sort of face and adsorbate is unchecked against measurements. Against 13 measured energies of small molecules on bare TiO₂, RPA+rSE erred by 0.23 eV (29%) on average, nearly all by binding too strongly, which missed our marks; RPA erred by 0.06 eV (8%) on average, which met our marks; r²SCAN+rVV10 erred by 0.14 eV (18%) in the same cases. rSE can overshoot in bonds to a metal with an empty d shell. In 76 adsorptions on covalent faces, mostly weak ones (with a median of 0.4 eV), correcting a cluster to CCSD(T) moved RPA+rSE by 0.03 eV (6%) on average, and the RPA alone lay 0.09 eV (17%) from the result. In tests of convergence alone, a finer mesh or a higher response cutoff moved the RPA by 0.01 eV (1%) on average.", "the functionals": "Against 25 measured energies of small molecules on bare MgO, TiO₂ and ZnO, r²SCAN+rVV10 passed our check. It missed them by 0.12 eV on average (20% of their mean), always binding too strongly, and changes between like cases by 0.08 eV (23%). The other methods' errors in the energies were 9% in rev-vdW-DF2, 17% in RPBE-D3, 24% in HSE06-D3 and 19% in ωB97M-V. None of those adsorbates had Si, so this case counts as unchecked. In 76 adsorptions of molecules on silicon and, less often, its oxide and nitride, mostly weak ones, the mean differences from our values corrected to CCSD(T) were 8% (0.05 eV) for r²SCAN+rVV10, 10% for rev-vdW-DF2, 12% for ωB97M-V, 15% for RPBE-D3 and 17% for HSE06-D3. In 70 random cases, two searches that were at least as thorough as this one differed by over 0.05 eV in five (by up to 1.2 eV, or about 50%), and in a sixth only one of them found a minimum with the molecule whole. So a lower structure is missed in a few per cent or more. In 25 cases, 1.3 to 2 times the area moved the energy by 0.02 eV on average (1%), and 0.19 at most. In 27 cases on nine crystalline faces, a slab half as thick again moved it by 0.01 eV on average (1%) and 0.08 at most, but on rutile TiO₂(110) the thickness moved it by up to 0.3 eV (12%)."}, "adsorption_energy_eV": {"RPA+rSE": -0.38, "RPA": -0.26, "r²SCAN+rVV10": -0.34, "rev-vdW-DF2": -0.28, "RPBE-D3": -0.3, "HSE06-D3": -0.43, "ωB97M-V": -0.35}, "agreement": "All the methods agree on the sign.", "parts_of_RPA+rSE_eV": {"without_correlation": 0.2, "RPA_correlation": -0.46, "single_excitations": -0.12}, "structure": {"about": "In Å, from the slab's nearest atom, with z along the outward normal.", "cell_ang": [[11.325, 0.0, 0.0], [0.0, 10.247, 0.0], [0.0, 0.0, 30.0]], "adsorbate": ["Si 0.32 -0.26 3.33", "H 0.45 -1.35 4.33", "H -0.04 -0.94 2.05", "H 1.60 0.45 3.16", "H -0.78 0.65 3.69"], "nearest_atoms_of_the_slab": ["Ti 0.00 0.00 0.00", "O -1.90 -0.49 0.17", "O 1.90 -0.49 0.16", "O 0.00 -1.94 -0.58", "O 0.01 1.62 0.86", "O 3.77 1.61 0.84", "O -1.88 -3.51 0.83", "O 1.89 -3.50 0.83", "Ti -1.89 -2.33 -0.58", "Ti 1.89 -2.33 -0.59", "Ti 3.78 0.01 -0.04"]}, "run_times": ["the RPA on PBEsol's orbitals, in the DFT code, 2 runs (144 to 149 atoms): 79 to 84 s each on one H200.", "the RPA on PBEsol's orbitals, for the free adsorbate, in the DFT code (5 atoms): 13 s on one H200."]}